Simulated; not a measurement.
{"formula": "Sc4Pt3Au", "space_group": "R-3m", "property": "orbital make-up of the electronic states", "method": {"name": "r²SCAN, with Löwdin's projections of the states", "program": "our DFT code", "known_error": "In our tests on 61 crystals, our DFT code and VASP agreed within 0.05 eV on a centre and 1 point on a share nine times in ten, but another choice of orbitals often changes a share by 10 to 60% of itself, and typically moves a centre by 0.1 eV, or by 0.3 for an early metal's d and 0.7 for a metal's p."}, "notes": ["Our DFT code projects the states on free atoms' orbitals, made orthogonal by Löwdin's method, and our own script averages over energy, so counts and shares are approximate.", "A shell's centre is the mean energy of the middle 80% of its filled states, over all its element's atoms, and its marks are the means around their 10% and 90% points. Its count includes its share of the bonds, so a formally empty shell has one too.", "Energies are from the Fermi level, and states are counted down to −12 eV, or −17 for Sc 3d. A shell may have gaps between its marks, so its centre is a mean and needn't be a level. Weight in a distant band can pull a mark far out, and the centre too.", "Densities of states are of both spins, and are converged to about 5%, except beside narrow peaks and in dips. Those at the Fermi level are averaged over about 0.1 eV, so beside a steep edge they take in its tail.", "The rest of the states lies in shells that aren't named, such as most elements' outer s, or in no orbital, as between the atoms. Most metals' empty p shells aren't projected on, so their neighbours' counts and shares take in part of that weight.", "The d shell of Sc is wide enough to take in part of the neighbours' states, so its weight in the filled states and at the Fermi level can be too high.", "These states are calculated without spin–orbit coupling, which would split Au 5d and Pt 5d."], "values": {"filled_shells": {"Sc 3d": {"electrons_per_atom": 1.8, "centre_eV": -2.93, "lower_mark_eV": -5.6, "upper_mark_eV": -0.4}, "Pt 5d": {"electrons_per_atom": 9.0, "centre_eV": -3.78, "lower_mark_eV": -5.0, "upper_mark_eV": -2.4}, "Au 5d": {"electrons_per_atom": 9.6, "centre_eV": -5.43, "lower_mark_eV": -5.9, "upper_mark_eV": -3.8}}, "states_at_the_fermi_level_per_eV_per_atom": 0.52, "mean_states_per_eV_per_atom_in_ranges_from_the_fermi_level": {"−1.5 to 0 eV": 0.43, "−0.3 to 0 eV": 0.51, "0 to 0.3 eV": 0.64, "0 to 1.5 eV": 1.11}, "shares_at_the_fermi_level_percent": {"Sc 3d": 49, "Pt 5d": 16, "Au 5d": 2, "the rest": 34}, "states_at_the_fermi_level_per_eV_per_atom_of_its_element": {"Sc 3d": 0.51, "Pt 5d": 0.21, "Au 5d": 0.078}}, "structure": {"cell": {"a": 4.676, "c": 22.968}, "sites": [["Sc", "6c", 0, 0, 0.1231], ["Sc", "6c", 0, 0, 0.3735], ["Pt", "3a", 0, 0, 0], ["Pt", "6c", 0, 0, 0.2513], ["Au", "3b", 0, 0, 0.5]], "relaxed_in": "r²SCAN", "starting_structure": "a calculated one from the Alexandria database"}, "ground_state": {"method": "r²SCAN", "program": "our DFT code", "energy_above_hull_meV_per_atom": 13, "magnetic_order": "none"}, "notes_on_the_results": {"notes": ["Within 1.5 eV of the Fermi level the density of states, per eV and atom and averaged over about 0.1 eV, is highest (1.69) at +1.45 eV. Within 1.5 eV of the Fermi level it is lowest (0.29) at −1.45 eV."]}, "run_times": {"this_property": ["Our DFT code, r²SCAN single point with density of states (8 atoms, 9×9×9 k-mesh, 17×17×17 k-mesh for the density of states): 25 s on 16 vCPUs (AMD EPYC)."]}}